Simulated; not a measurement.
{"formula": "RuP", "space_group": "Pnma", "property": "a calculation that gave no result", "of": {"calculation": "magnetocrystalline anisotropy", "settings": {"functional": "r2SCAN", "self-consistent": false}}, "method": {"name": "magnetocrystalline anisotropy, for the crystal as relaxed in r²SCAN", "program": "dft"}, "caution": "The crystal's structure or ground state is in some doubt; see the notes after the results.", "structure": {"cell": {"a": 5.527, "b": 3.183, "c": 6.129}, "sites": [["Ru", "4c", 0.0122, 0.25, 0.2068], ["P", "4c", 0.3102, 0.25, 0.9341]], "relaxed_in": "r²SCAN", "starting_structure": "a calculated one from the Materials Project"}, "ground_state": {"method": "r²SCAN", "program": "dft", "energy_above_hull_meV_per_atom": 0, "magnetic_order": "antiferromagnetic"}, "notes_on_the_results": {"notes": ["The anisotropy is not settled, since the spins' response to spin–orbit coupling could not be solved.", "The remaining notes are on the crystal's structure and ground state.", "DFT often gives a metal weak moments that the real one lacks, so this one's may not be real."]}, "run_times": {"this_calculation": ["r²SCAN single point with force-theorem magnetic anisotropy, stopped by an error (8 atoms, 432 k-points, spin-polarised): 24 s on 16 vCPUs (AMD EPYC)."]}}